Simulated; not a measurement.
{"formula": "Zr6CoSi2", "space_group": "P-62m", "property": "Bader charges", "method": {"name": "r²SCAN, with Bader's analysis of the density", "program": "our DFT code", "known_error": "In our tests on over 100 crystals, our DFT code's and VASP's mean charges of an element differed by 0.01 e in the median, and by about 0.3 e at most, in perchlorates, where our DFT code's match a calculation with all the electrons."}, "notes": ["Sites are numbered by element in the order of the structure's list, and are given only where an element's atoms differ by 0.05 e or more.", "A Bader charge is not an oxidation state: in a salt it's usually smaller, and in an alloy it also counts how the atoms share the space.", "Our own script averages the atoms' charges, and gives any maximum of the density on a bond between two like atoms of a non-metal or metalloid to those atoms.", "Electrons between the atoms, as in an electride, count as an atom's unless the density has a maximum there.", "The remaining notes are on the crystal's structure and ground state.", "r²SCAN puts the magnetic metals Cr, Fe and Co too low in energy beside many of their compounds, so one that has been made can seem unstable, most of all where that element is among its competing phases."], "values": {"mean_charges_e": {"Zr": 1.01, "Co": -2.12, "Si": -1.97}, "charges_of_unlike_sites_e": {"Zr1": 1.04, "Zr2": 0.98}, "mean_basin_volumes_Å3": {"Zr": 17.0, "Co": 21.0, "Si": 24.9}}, "structure": {"cell": {"a": 7.535, "c": 3.512}, "sites": [["Zr", "3f", 0.413, 0, 0], ["Zr", "3g", 0.7501, 0, 0.5], ["Co", "1a", 0, 0, 0], ["Si", "2d", "1/3", "2/3", 0.5]], "relaxed_in": "r²SCAN", "starting_structure": "a calculated one from the Alexandria database"}, "ground_state": {"method": "r²SCAN", "program": "our DFT code", "energy_above_hull_meV_per_atom": 75, "magnetic_order": "none"}, "run_times": {"this_property": ["Our DFT code, r²SCAN single point with Bader charges (9 atoms, 686 k-points): 39 s on 4 vCPUs (AMD EPYC)."]}}